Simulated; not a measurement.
{"formula": "Sr6Se5S", "space_group": "C2/m", "property": "Seebeck coefficient against doping and temperature", "of": {"carriers": "electrons"}, "method": {"name": "Boltzmann equation at a constant relaxation time, on r²SCAN's bands with spin–orbit coupling and without rVV10", "program": "The DFT code and BoltzTraP2 26.3.1", "known_error": "In our only tests with gaps over 1 eV in r²SCAN, on three oxides and TiCoSb, whose gaps reach 2.2 eV, it fell short of all 14 measured coefficients, typically by a third."}, "notes": ["BoltzTraP2 interpolated the bands from 408 k-points that symmetry leaves distinct, and misses further points near the edges by about 2 meV.", "Each mass is that of one parabolic band with as many electrons and the same conductivity or Seebeck coefficient.", "The values without an axis are for grains of all orientations side by side. In so low a symmetry the axes are the conductivity's principal ones, which are found anew at each doping and temperature.", "While one sign of carrier conducts, the coefficient depends on how the relaxation time changes with energy, and not on its length. The second set of values has scattering in proportion to the density of states, which in doped crystals missed measurements by more, nearly always falling short, and sometimes had the wrong sign.", "The highest power factor is sought among the dopings of 10¹⁷ to 10²¹ per cm³ that give the coefficient the carriers' own sign, and leave the Fermi level within 0.5 eV of the gap.", "Doping only moves the Fermi level in the static crystal's bands, which is crude at 10²¹ per cm³. Phonon drag and polarons are left out, and whether the crystal can be so doped or so heated isn't calculated.", "The remaining notes are on the crystal's structure and ground state.", "The gap in r²SCAN+rVV10 is typically 20 to 30% too narrow, by our tests."], "values": {"net_doping_per_cm3": [1e+18, 1e+19, 1e+20, 1e+21], "seebeck_coefficient_microvolt_per_K": {"300 K": [-492, -296, -122, -28], "600 K": [-581, -384, -195, -55], "900 K": [-633, -435, -241, -82]}, "seebeck_coefficient_with_scattering_by_density_of_states_microvolt_per_K": {"300 K": [-443, -250, -89, -15], "600 K": [-534, -338, -154, -32], "900 K": [-586, -388, -198, -51]}, "seebeck_coefficient_by_axis_microvolt_per_K": {"best conducting": {"300 K": [-492, -296, -122, -27], "600 K": [-582, -385, -196, -59], "900 K": [-634, -436, -244, -89]}, "second": {"300 K": [-492, -296, -122, -30], "600 K": [-582, -385, -196, -52], "900 K": [-634, -436, -243, -76]}, "third": {"300 K": [-492, -296, -122, -28], "600 K": [-579, -382, -192, -54], "900 K": [-629, -431, -237, -82]}}, "conductivity_over_relaxation_time_1e18_per_ohm_m_s": {"300 K": [0.07, 0.7, 6.9, 62], "600 K": [0.069, 0.68, 6.8, 61], "900 K": [0.067, 0.67, 6.6, 60]}, "conductivity_over_relaxation_time_by_axis_1e18_per_ohm_m_s": {"best conducting": {"300 K": [0.07, 0.7, 6.9, 66], "600 K": [0.069, 0.69, 6.8, 64], "900 K": [0.068, 0.67, 6.7, 64]}, "second": {"300 K": [0.07, 0.7, 6.9, 64], "600 K": [0.069, 0.69, 6.8, 62], "900 K": [0.067, 0.67, 6.7, 60]}, "third": {"300 K": [0.07, 0.7, 6.9, 56], "600 K": [0.068, 0.68, 6.7, 56], "900 K": [0.065, 0.65, 6.4, 55]}}, "fermi_level_above_the_conduction_band_bottom_eV": {"300 K": [-0.08, -0.02, 0.07, 0.35], "600 K": [-0.22, -0.1, 0.04, 0.34], "900 K": [-0.38, -0.2, 0.0, 0.33]}, "conductivity_mass_in_electron_masses": {"300 K": [0.4, 0.4, 0.41, 0.46], "600 K": [0.41, 0.41, 0.42, 0.46], "900 K": [0.42, 0.42, 0.43, 0.47]}, "seebeck_mass_in_electron_masses": {"300 K": [0.99, 0.99, 0.99, 0.94], "600 K": [0.99, 0.99, 0.99, 0.94], "900 K": [0.98, 0.98, 0.98, 0.96]}, "highest_power_factor_over_relaxation_time_1e10_W_per_m_K2_s": {"300 K": 10, "600 K": 28, "900 K": 48}, "doping_at_that_power_factor_per_cm3": {"300 K": 8e+19, "600 K": 2e+20, "900 K": 4e+20}, "seebeck_coefficient_at_that_power_factor_microvolt_per_K": {"300 K": -134, "600 K": -139, "900 K": -145}, "gap_of_these_bands_eV": 2.55}, "structure": {"cell": {"a": 7.6, "b": 13.162, "c": 7.598, "beta": 109.48}, "sites": [["Sr", "4i", 0.2546, 0, 0.7468], ["Sr", "8j", 0.2464, 0.3361, 0.7473], ["Se", "2a", 0, 0, 0], ["Se", "4g", 0, 0.3324, 0], ["Se", "4h", 0, 0.1666, 0.5], ["S", "2d", 0, 0.5, 0.5]], "relaxed_in": "r²SCAN+rVV10", "starting_structure": "a calculated one from the Alexandria database"}, "ground_state": {"method": "r²SCAN+rVV10", "program": "dft", "energy_above_hull_meV_per_atom": 4, "magnetic_order": "none"}, "notes_on_the_results": {"notes": ["The bands have a gap of 2.55 eV, against a gap of 2.66 eV without spin–orbit coupling.", "Within 0.3 eV of their bottom, the conduction bands have minima at the zone-boundary point k = (0.5, 0.5, −0.5) (2 valleys) and at the zone-boundary point k = (0, 1, 0) (one valley). Here k is in the reciprocal axes of the conventional cell. Valleys with a barrier of under 15 meV between them count as one."]}, "run_times": {"this_property": ["r²SCAN single point, 2 runs (12 atoms): 12 s (3×3×3 k-mesh) and 25 s (5×5×5 k-mesh) on 4 vCPUs (AMD EPYC).", "r²SCAN single point with band energies (12 atoms, 3×3×3 k-mesh, bands at 77 k-points): 13 s on 16 vCPUs (AMD EPYC).", "r²SCAN single point with band energies, 2 runs (12 atoms, 3×3×3 k-mesh): 18 s (bands at 17 k-points) and 20 s (bands at 27 k-points) on 4 vCPUs (AMD EPYC).", "r²SCAN+SOC single point with band energies, 3 runs (12 atoms, 3×3×3 k-mesh): from 26 s (bands at 39 k-points) to 2.2 min (bands at 204 k-points) on 16 vCPUs (Intel Xeon), summing to 4.9 min.", "BoltzTraP2, band interpolation and Boltzmann transport (12 atoms, 14 bands, 408 irreducible k-points): 5 s on 4 vCPUs (AMD EPYC).", "BoltzTraP2, band interpolation and search for valleys (12 atoms, 14 bands, 408 irreducible k-points): 3 s on 4 vCPUs (AMD EPYC).", "Together these used 88 vCPU-minutes."]}}